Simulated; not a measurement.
{"formula": "Ba3Er2O5Cl2", "space_group": "I4/mmm", "property": "large polarons", "method": {"name": "r²SCAN, by Fröhlich's model and Feynman's solution of it, from the band masses, the Born charges and the vibrations at Γ", "program": "our DFT code", "known_error": "In our tests on six simple semiconductors and halides, the electrons' coupling lay within 20% of the value that follows from measurements in five (listed by Devreese, arXiv:cond-mat/0004497) and was half of it in CuCl (whose measured phonon we took from memory), and holes, edges of d or f bands and compounds of Pb, Bi or Po weren't tested; none of those tests used our PAW files with 4f in the core."}, "notes": ["The remaining notes are on the crystal's structure and ground state.", "Er is calculated as trivalent, with its 4f electrons held in the core, so their moment and levels are left out. Its PAW file is pslibrary's, regenerated with an added f projector that was set by agreement with VASP.", "The gap in r²SCAN is usually too narrow, but the 4f levels that are left out, above all Pr's and Tb's, can really lie inside a wide gap, and make the real one narrower still."], "caution": "Some of these results are doubtful; see the notes after them.", "structure": {"cell": {"a": 4.386, "c": 24.819}, "sites": [["Ba", "2a", 0, 0, 0], ["Ba", "4e", 0, 0, 0.1612], ["Er", "4e", 0, 0, 0.4154], ["O", "2b", 0, 0, 0.5], ["O", "8g", 0, 0.5, 0.0956], ["Cl", "4e", 0, 0, 0.2954]], "relaxed_in": "r²SCAN", "starting_structure": "a calculated one from the Open Quantum Materials Database"}, "values": {"electron_frohlich_coupling": null, "electron_polaron_binding_meV": null, "electron_polaron_mass_m_e": null, "hole_frohlich_coupling": null, "hole_polaron_binding_meV": null, "hole_polaron_mass_m_e": null, "mean_longitudinal_polar_phonon_meV": null}, "ground_state": {"method": "r²SCAN", "program": "our DFT code", "energy_above_hull_meV_per_atom": 0, "magnetic_order_without_4f_moments": "none"}, "notes_on_the_results": {"notes": ["A vibration at Γ is imaginary, at 23i cm⁻¹, so the crystal would distort. That vibration's kinetic energy is 83% Ba and 14% O. The model can't be solved with that vibration. ε∞, which doesn't depend on the vibrations, is 3.63."]}, "run_times": {"this_property": ["Our DFT code, r²SCAN DFPT Γ-point phonons, permittivity and Born charges with their ground state (12 atoms, 49 k-points, 128-point k-mesh for the field's response in a reduced basis, 576-point k-mesh for the sum of the electric susceptibility): 4.4 min on 16 vCPUs (AMD EPYC).", "Our DFT code, r²SCAN single point with band energies, 5 runs (12 atoms, 49 k-points): from 9 s (bands at 11 k-points) to 14 s (bands at 49 k-points) on 4 vCPUs (AMD EPYC), summing to 58 s.", "Together these used 75 vCPU-minutes."]}}